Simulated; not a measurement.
{"formula": "Dy2O3", "space_group": "Ia-3", "property": "point defect", "of": {"defect": "Ge on Dy's site", "site": ["Dy", "8a", 0, 0, 0]}, "method": {"name": "HSE06 supercell at one k-point, with the atoms relaxed from where r²SCAN left them after a search in PBEsol, and corrected for its size, with r²SCAN's changes of energy in a larger supercell of 160 atoms", "program": "VASP 6.6.1, with our DFT code for the band gap and the permittivities, and pydefect 0.10.1 for the correction", "known_error": "Twenty donors' levels were 0.13 eV from measured ones on average, but the eight deeper than 0.1 eV were 0.3 off and the worst 1.2; those tests had no larger supercell and no relaxation in the hybrid. This method failed a later check on impurities of many sorts, though it would have passed without the cases in Ge. It missed 11 of 52 measured levels, and we allowed at most a fifth. With each missed one put at a band edge, it was off by 17% of the gap on average, and a guess of mid-gap by 24%. That leaves out 54 more, which it hadn't settled or hadn't been run for. Of the 33 in hosts other than Ge it missed 2, and was off by 9%, against that guess's 24%."}, "notes": ["Only the nearest neighbours are listed, so longer bonds may be left out. An element's sites are numbered in the order in which the structure lists them.", "The remaining notes are on the crystal's structure and ground state.", "Dy is calculated as trivalent, with its 4f electrons held in the core, so their moment and levels are left out. Its PAW file is pslibrary's, regenerated with an added f projector that was set by agreement with VASP.", "The gap in r²SCAN is usually too narrow, but the 4f levels that are left out, above all Pr's and Tb's, can really lie inside a wide gap, and make the real one narrower still."], "caution": "Some of these results are doubtful; see the notes after them.", "structure": {"cell": {"a": 10.598}, "sites": [["Dy", "8a", 0, 0, 0], ["Dy", "24d", 0.2825, 0, 0.25], ["O", "48e", 0.0986, 0.141, 0.6295]], "relaxed_in": "r²SCAN", "starting_structure": "a calculated one from the Materials Project"}, "values": {"host_band_gap_eV": 5.48, "stable_charges": [1, -1], "transition_levels": [{"charges": "+1/-1", "above_valence_band_eV": 3.48, "below_conduction_band_eV": 2.0}]}, "ground_state": {"method": "r²SCAN", "program": "our DFT code", "energy_above_hull_meV_per_atom": 0, "magnetic_order_without_4f_moments": "none"}, "notes_on_the_results": {"notes": ["Charges from +1 to −1 were calculated, in a supercell of 80 atoms whose images lie 10.6 Å apart. There, at one mean-value k-point, away from Γ, VASP relaxed 24 defect structures with PBEsol, and then, with r²SCAN, the best at each charge that the defect held. A relaxation stops, often at its first step in the second functional, once it is predicted to gain under 4 meV more in the first or 8 meV in the second, and that gain is counted. One that runs out of steps may have up to 50 meV left. The size correction (after Kumagai and Oba) uses a static permittivity of 12.8. Each of two sites of Dy had its own search through the charges. The numbers here are for the site Dy1, on which the defect costs least in r²SCAN, to within 0.05 eV, at a charge of −1.", "VASP then relaxed the perfect cell and three of the defect's structures in HSE06, on the same lattice. The perfect cell's atoms moved by up to 0.01 Å, which gained 0.01 eV, and the defect's structures were given the same moves beforehand. The valence-band top is the perfect cell's highest level, moved by r²SCAN's step from its k-point to the true top, and the gap of 5.5 eV is HSE06's by our DFT code. The 4f electrons of Dy are held in the core, so any band edge, level or trapping that they would bring is left out.", "With r²SCAN, VASP also relaxed the states that are stable or nearly so in a larger supercell, of 160 atoms whose images lie 15.0 Å apart, and corrected them likewise. That changed their energies by −0.02 eV at +1, 0.00 eV at 0 and 0.00 eV at −1. HSE06 wasn't run in that cell, and its energies at those charges are given the same changes.", "As the Fermi level rises through the gap, the defect's charge goes from +1 to −1. (+1/−1) lies 3.48 eV above the valence-band top and 2.00 eV below the conduction-band bottom. It takes more than one electron at once (negative U), and there the charge 0 lies 0.69 eV higher.", "Counting from the valence-band top, the study from r²SCAN's energies, in the same gap, has (+1/−1) at 3.55 eV.", "At a charge of +1, it has 6 O at 1.99 Å, where Dy had 6 O at 2.28 Å. At a charge of −1, it has 3 O at 2.05 to 2.24 Å, where Dy had 6 O at 2.28 Å (of which 3 O are now 2.59 to 2.81 Å away), and lies 0.3 Å off the site.", "The defect's own relaxation in HSE06 gained 0.01 eV at +1, 0.01 eV at 0 and 0.02 eV at −1.", "The levels on the other site are only for information, and are from r²SCAN's energies in the first supercell, counted from HSE06's valence-band top. On Dy2 it costs 0.01 eV less in mid-gap, and has (+1/−1) at 3.62 eV.", "HSE06 often makes so wide a gap too narrow, by a few tenths of an eV or, in the widest, by over 2 eV, so levels may lie further from one edge or both than is given, and one just inside the true gap may be missed.", "The functionals r²SCAN, HSE06 and DD-RSH-CAM agree that this defect can turn positive (a donor level) or negative (an acceptor level), and that it is stable at a charge of +1 and −1. A level counts here however deep it is, and needn't dope the crystal. The one level that can be compared is (+1/−1): r²SCAN, HSE06 and DD-RSH-CAM put it 65%, 64% and 64% of the way up their gaps, and differ by 1% of the gap. These results aren't independent: each hybrid starts from r²SCAN's structures and spins and tries no other charge, and r²SCAN takes HSE06's band edges.", "The remaining notes are on the crystal's structure and ground state.", "Only estimates put some other structures of this formula higher, so one may still be lower. They rest partly on a stored DFT result in VASP's r²SCAN+rVV10, shifted by a fit to the scale of our DFT code's r²SCAN, and partly on a structure that a learned potential relaxed, and DFT didn't."]}, "run_times": {"this_property": ["Our DFT code, r²SCAN single point (40 atoms, 3×3×3 k-mesh): 10 s on 4 vCPUs (AMD EPYC).", "Our DFT code, HSE06 single point with band energies (40 atoms, 2×2×2 k-mesh, bands at 2 k-points): 2.6 min on 16 vCPUs (AMD EPYC).", "Our DFT code, r²SCAN single point with band energies (40 atoms, 32 k-points, bands at 4 k-points): 18 s on 4 vCPUs (AMD EPYC).", "Our DFT code, r²SCAN DFPT Γ-point phonons, permittivity and Born charges with their ground state (40 atoms, 3×3×3 k-mesh): 9.3 min on 16 vCPUs (AMD EPYC).", "pydefect, finite-size charge corrections, 26 runs: 1 to 3 s each on 4 vCPUs (AMD EPYC), summing to 63 s.", "Its runs, timed or not, include those on the perfect crystal, and the semilocal search for the defect's structures."]}}